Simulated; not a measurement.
{"material": "amorphous P₀.₆Mg₀.₄O₁.₆₃N₀.₁₈ on 4H-SiC", "family": "amorphous insulators on GaN and silicon carbide", "design": {"channel": "4H-SiC", "host": "P", "guest": "Mg", "share": 0.4, "nitrogen": 0.1}, "what": "one periodic stack of amorphous P₀.₆Mg₀.₄O₁.₆₃N₀.₁₈ and 4H-SiC(0001), with two interfaces", "formula": "Mg16C120H24N8O76P24Si120", "method": "Quenched from the melt with the learned potential PET-MAD, and partly relaxed in r²SCAN with the channel's inner planes held. The barriers use this stack's line-up, HSE06 edges for the channel, and dielectric-dependent PBE0 edges for the vibrating glass. The channel is two mirrored halves, whose backs are capped with hydrogen and face each other across a gap.", "check_against_measurements": {"summary": "Barriers for holes were compared with 18 photoemission values from three groups, mostly of simple oxides on GaN. A change of insulator within one group's values was 0.63 eV off, against 1.03 eV for predicting no change, but among the metal oxides alone it was hardly better than predicting no change. Barriers for electrons failed the same check (1.6 eV off, no better than no change), and oxynitrides, the interface's own dipole and the other properties are unchecked.", "properties": {"barrier for holes": {"bar": "missed, with an error in a change of 0.63 eV, where 0.5 was allowed and predicting no change gives 1.03", "least_change_taken_as_resolved": "0.65 eV"}}, "failed": {"barrier for electrons": "an error in a change of 1.63 eV, against a bar of 0.50 and 1.60 for predicting no change"}}, "known_limit": "Against 12 measured cases on GaN and SiC, ten of this method's conduction edges were within about 0.8 eV, as often high as low. MgO's was about 3 eV too low, and that of an oxide of Al and Ti 1.5 eV too high. So a change in the barrier for electrons between insulators was no better than predicting none.", "caveats": ["By our own rule, a cell is partly crystallised if its cations' strongest Bragg peak is over half a perfect crystal's. Glassy ones have 0.15 to 0.4 of it, and some lie between.", "The hybrid's gaps of these glasses can miss those of real films by about 2 eV either way. Silica's is 9.9 eV against a measured 8.9 (Afanas'ev and Stesmans, 2000), and MgO's barriers on GaN are 2.3 eV for holes and 0.1 for electrons, against a measured 1.2 and 2.8 (Supardan and colleagues, 2019)."], "quench_ps": 13.8, "partly_crystallised": false, "strongest_bragg_peak_of_the_cations": 0.21, "barriers_ev": {"electrons": 4.725, "holes": 0.873}, "r2scan_gap_at_one_k_point_ev": 1.048, "largest_force_left_ev_angstrom": 0.069, "structure_from_learned_potential": {"lattice_angstrom": [[9.228, 5.328, 0.0], [-9.228, 5.328, 0.0], [0.0, 0.0, 47.14]], "sites_fractional": [["Si", 0.0024, 0.5056, 0.5814], ["Si", 0.1629, 0.8331, 0.5824], ["Si", 0.9962, 0.0022, 0.5816], ["Si", 0.167, 0.3403, 0.5813], ["Si", 0.327, 0.6711, 0.5805], ["Si", 0.3388, 0.1657, 0.5804], ["Si", 0.4906, 0.4947, 0.5814], ["Si", 0.6721, 0.8421, 0.5825], ["Si", 0.5003, 0.002, 0.5797], ["Si", 0.6655, 0.3315, 0.5789], ["Si", 0.8247, 0.6619, 0.584], ["Si", 0.8351, 0.1703, 0.5815], ["C", 0.164, 0.6704, 0.5664], ["C", 0.3312, 0.9982, 0.5675], ["C", 0.1692, 0.1692, 0.5703], ["C", 0.3317, 0.5045, 0.5678], ["C", 0.5014, 0.8351, 0.5694], ["C", 0.4999, 0.3343, 0.5672], ["C", 0.6611, 0.6668, 0.5703], ["C", 0.8343, 0.0037, 0.5671], ["C", 0.6673, 0.1669, 0.5669], ["C", 0.8313, 0.5006, 0.5688], ["C", 0.994, 0.8327, 0.57], ["C", 0.0004, 0.3366, 0.5682], ["Si", 0.166, 0.6673, 0.5274], ["Si", 0.3326, 0.9991, 0.5276], ["Si", 0.1669, 0.1669, 0.5284], ["Si", 0.3329, 0.501, 0.5277], ["Si", 0.5005, 0.8336, 0.5281], ["Si", 0.4999, 0.3335, 0.5273], ["Si", 0.6658, 0.667, 0.5287], ["Si", 0.8334, 0.0005, 0.5276], ["Si", 0.6671, 0.1666, 0.5272], ["Si", 0.8334, 0.5007, 0.5281], ["Si", 0.9984, 0.8326, 0.5287], ["Si", 0.0002, 0.334, 0.528], ["C", 0.1667, 0.5, 0.5147], ["C", 0.3333, 0.8333, 0.5147], ["C", 0.1667, 1.0, 0.5147], ["C", 0.3333, 0.3333, 0.5147], ["C", 0.5, 0.6667, 0.5147], ["C", 0.5, 0.1667, 0.5147], ["C", 0.6667, 0.5, 0.5147], ["C", 0.8333, 0.8333, 0.5147], ["C", 0.6667, 1.0, 0.5147], ["C", 0.8333, 0.3333, 0.5147], ["C", 0.0, 0.6667, 0.5147], ["C", 0.0, 0.1667, 0.5147], ["Si", 0.1667, 0.5, 0.4745], ["Si", 0.3333, 0.8333, 0.4745], ["Si", 0.1667, 1.0, 0.4745], ["Si", 0.3333, 0.3333, 0.4745], ["Si", 0.5, 0.6667, 0.4745], ["Si", 0.5, 0.1667, 0.4745], ["Si", 0.6667, 0.5, 0.4745], ["Si", 0.8333, 0.8333, 0.4745], ["Si", 0.6667, 1.0, 0.4745], ["Si", 0.8333, 0.3333, 0.4745], ["Si", 0.0, 0.6667, 0.4745], ["Si", 0.0, 0.1667, 0.4745], ["C", 0.1667, 0.6667, 0.4611], ["C", 0.3333, 0.0, 0.4611], ["C", 0.1667, 0.1667, 0.4611], ["C", 0.3333, 0.5, 0.4611], ["C", 0.5, 0.8333, 0.4611], ["C", 0.5, 0.3333, 0.4611], ["C", 0.6667, 0.6667, 0.4611], ["C", 0.8333, 0.0, 0.4611], ["C", 0.6667, 0.1667, 0.4611], ["C", 0.8333, 0.5, 0.4611], ["C", 0.0, 0.8333, 0.4611], ["C", 0.0, 0.3333, 0.4611], ["Si", 0.1667, 0.6667, 0.4211], ["Si", 0.3333, 0.0, 0.4211], ["Si", 0.1667, 0.1667, 0.4211], ["Si", 0.3333, 0.5, 0.4211], ["Si", 0.5, 0.8333, 0.4211], ["Si", 0.5, 0.3333, 0.4211], ["Si", 0.6667, 0.6667, 0.4211], ["Si", 0.8333, 0.0, 0.4211], ["Si", 0.6667, 0.1667, 0.4211], ["Si", 0.8333, 0.5, 0.4211], ["Si", 0.0, 0.8333, 0.4211], ["Si", 0.0, 0.3333, 0.4211], ["C", 1.0, 0.5, 0.4079], ["C", 0.1667, 0.8333, 0.4079], ["C", 0.0, 0.0, 0.4079], ["C", 0.1667, 0.3333, 0.4079], ["C", 0.3333, 0.6667, 0.4079], ["C", 0.3333, 0.1667, 0.4079], ["C", 0.5, 0.5, 0.4079], ["C", 0.6667, 0.8333, 0.4079], ["C", 0.5, 1.0, 0.4079], ["C", 0.6667, 0.3333, 0.4079], ["C", 0.8333, 0.6667, 0.4079], ["C", 0.8333, 0.1667, 0.4079], ["Si", 1.0, 0.5, 0.3677], ["Si", 0.1667, 0.8333, 0.3677], ["Si", 0.0, 0.0, 0.3677], ["Si", 0.1667, 0.3333, 0.3677], ["Si", 0.3333, 0.6667, 0.3677], ["Si", 0.3333, 0.1667, 0.3677], ["Si", 0.5, 0.5, 0.3677], ["Si", 0.6667, 0.8333, 0.3677], ["Si", 0.5, 1.0, 0.3677], ["Si", 0.6667, 0.3333, 0.3677], ["Si", 0.8333, 0.6667, 0.3677], ["Si", 0.8333, 0.1667, 0.3677], ["C", 0.1667, 0.6667, 0.3543], ["C", 0.3333, 0.0, 0.3543], ["C", 0.1667, 0.1667, 0.3543], ["C", 0.3333, 0.5, 0.3543], ["C", 0.5, 0.8333, 0.3543], ["C", 0.5, 0.3333, 0.3543], ["C", 0.6667, 0.6667, 0.3543], ["C", 0.8333, 0.0, 0.3543], ["C", 0.6667, 0.1667, 0.3543], ["C", 0.8333, 0.5, 0.3543], ["C", 0.0, 0.8333, 0.3543], ["C", 0.0, 0.3333, 0.3543], ["H", 0.1667, 0.6667, 0.3316], ["H", 0.3333, 0.0, 0.3316], ["H", 0.1667, 0.1667, 0.3316], ["H", 0.3333, 0.5, 0.3316], ["H", 0.5, 0.8333, 0.3316], ["H", 0.5, 0.3333, 0.3316], ["H", 0.6667, 0.6667, 0.3316], ["H", 0.8333, 0.0, 0.3316], ["H", 0.6667, 0.1667, 0.3316], ["H", 0.8333, 0.5, 0.3316], ["H", 0.0, 0.8333, 0.3316], ["H", 0.0, 0.3333, 0.3316], ["Si", 0.0031, 0.5045, 0.0021], ["Si", 0.1687, 0.8304, 0.0028], ["Si", 0.0073, 0.0047, 0.0025], ["Si", 0.1664, 0.3384, 0.9962], ["Si", 0.3326, 0.669, 0.0017], ["Si", 0.3301, 0.1639, 0.0015], ["Si", 0.5027, 0.4948, 0.9983], ["Si", 0.6625, 0.8369, 0.0008], ["Si", 0.498, 0.0109, 0.9996], ["Si", 0.6743, 0.3438, 0.0011], ["Si", 0.8397, 0.682, 0.9996], ["Si", 0.8329, 0.1615, 0.9989], ["C", 0.1681, 0.666, 0.0161], ["C", 0.3318, 0.9995, 0.0146], ["C", 0.1689, 0.1742, 0.0132], ["C", 0.3374, 0.5017, 0.0113], ["C", 0.4986, 0.8402, 0.0128], ["C", 0.5009, 0.3312, 0.0134], ["C", 0.6658, 0.6687, 0.0116], ["C", 0.8344, 0.9988, 0.0133], ["C", 0.6709, 0.1713, 0.012], ["C", 0.8387, 0.5117, 0.0133], ["C", 0.0051, 0.8375, 0.0144], ["C", 0.9971, 0.332, 0.0118], ["Si", 0.1669, 0.6664, 0.0549], ["Si", 0.3333, 0.9997, 0.0543], ["Si", 0.1673, 0.1689, 0.0535], ["Si", 0.334, 0.4996, 0.0526], ["Si", 0.4994, 0.8348, 0.0535], ["Si", 0.4999, 0.333, 0.0536], ["Si", 0.6661, 0.6666, 0.053], ["Si", 0.8335, 0.0, 0.0537], ["Si", 0.6677, 0.1675, 0.0532], ["Si", 0.8345, 0.5026, 0.0537], ["Si", 0.0006, 0.8335, 0.0543], ["Si", 0.9993, 0.3325, 0.0529], ["C", 0.1667, 0.5, 0.0666], ["C", 0.3333, 0.8333, 0.0666], ["C", 0.1667, 1.0, 0.0666], ["C", 0.3333, 0.3333, 0.0666], ["C", 0.5, 0.6667, 0.0666], ["C", 0.5, 0.1667, 0.0666], ["C", 0.6667, 0.5, 0.0666], ["C", 0.8333, 0.8333, 0.0666], ["C", 0.6667, 1.0, 0.0666], ["C", 0.8333, 0.3333, 0.0666], ["C", 0.0, 0.6667, 0.0666], ["C", 0.0, 0.1667, 0.0666], ["Si", 0.1667, 0.5, 0.1068], ["Si", 0.3333, 0.8333, 0.1068], ["Si", 0.1667, 1.0, 0.1068], ["Si", 0.3333, 0.3333, 0.1068], ["Si", 0.5, 0.6667, 0.1068], ["Si", 0.5, 0.1667, 0.1068], ["Si", 0.6667, 0.5, 0.1068], ["Si", 0.8333, 0.8333, 0.1068], ["Si", 0.6667, 1.0, 0.1068], ["Si", 0.8333, 0.3333, 0.1068], ["Si", 0.0, 0.6667, 0.1068], ["Si", 0.0, 0.1667, 0.1068], ["C", 0.1667, 0.6667, 0.1202], ["C", 0.3333, 0.0, 0.1202], ["C", 0.1667, 0.1667, 0.1202], ["C", 0.3333, 0.5, 0.1202], ["C", 0.5, 0.8333, 0.1202], ["C", 0.5, 0.3333, 0.1202], ["C", 0.6667, 0.6667, 0.1202], ["C", 0.8333, 0.0, 0.1202], ["C", 0.6667, 0.1667, 0.1202], ["C", 0.8333, 0.5, 0.1202], ["C", 0.0, 0.8333, 0.1202], ["C", 0.0, 0.3333, 0.1202], ["Si", 0.1667, 0.6667, 0.1602], ["Si", 0.3333, 0.0, 0.1602], ["Si", 0.1667, 0.1667, 0.1602], ["Si", 0.3333, 0.5, 0.1602], ["Si", 0.5, 0.8333, 0.1602], ["Si", 0.5, 0.3333, 0.1602], ["Si", 0.6667, 0.6667, 0.1602], ["Si", 0.8333, 0.0, 0.1602], ["Si", 0.6667, 0.1667, 0.1602], ["Si", 0.8333, 0.5, 0.1602], ["Si", 0.0, 0.8333, 0.1602], ["Si", 0.0, 0.3333, 0.1602], ["C", 1.0, 0.5, 0.1735], ["C", 0.1667, 0.8333, 0.1735], ["C", 0.0, 0.0, 0.1735], ["C", 0.1667, 0.3333, 0.1735], ["C", 0.3333, 0.6667, 0.1735], ["C", 0.3333, 0.1667, 0.1735], ["C", 0.5, 0.5, 0.1735], ["C", 0.6667, 0.8333, 0.1735], ["C", 0.5, 1.0, 0.1735], ["C", 0.6667, 0.3333, 0.1735], ["C", 0.8333, 0.6667, 0.1735], ["C", 0.8333, 0.1667, 0.1735], ["Si", 1.0, 0.5, 0.2136], ["Si", 0.1667, 0.8333, 0.2136], ["Si", 0.0, 0.0, 0.2136], ["Si", 0.1667, 0.3333, 0.2136], ["Si", 0.3333, 0.6667, 0.2136], ["Si", 0.3333, 0.1667, 0.2136], ["Si", 0.5, 0.5, 0.2136], ["Si", 0.6667, 0.8333, 0.2136], ["Si", 0.5, 1.0, 0.2136], ["Si", 0.6667, 0.3333, 0.2136], ["Si", 0.8333, 0.6667, 0.2136], ["Si", 0.8333, 0.1667, 0.2136], ["C", 0.1667, 0.6667, 0.227], ["C", 0.3333, 0.0, 0.227], ["C", 0.1667, 0.1667, 0.227], ["C", 0.3333, 0.5, 0.227], ["C", 0.5, 0.8333, 0.227], ["C", 0.5, 0.3333, 0.227], ["C", 0.6667, 0.6667, 0.227], ["C", 0.8333, 0.0, 0.227], ["C", 0.6667, 0.1667, 0.227], ["C", 0.8333, 0.5, 0.227], ["C", 0.0, 0.8333, 0.227], ["C", 0.0, 0.3333, 0.227], ["H", 0.1667, 0.6667, 0.2497], ["H", 0.3333, 0.0, 0.2497], ["H", 0.1667, 0.1667, 0.2497], ["H", 0.3333, 0.5, 0.2497], ["H", 0.5, 0.8333, 0.2497], ["H", 0.5, 0.3333, 0.2497], ["H", 0.6667, 0.6667, 0.2497], ["H", 0.8333, 0.0, 0.2497], ["H", 0.6667, 0.1667, 0.2497], ["H", 0.8333, 0.5, 0.2497], ["H", 0.0, 0.8333, 0.2497], ["H", 0.0, 0.3333, 0.2497], ["Mg", 0.145, 0.4221, 0.9252], ["Mg", 0.8767, 0.3725, 0.644], ["O", 0.9708, 0.0848, 0.798], ["O", 0.4481, 0.5731, 0.7018], ["O", 0.4387, 0.1273, 0.8259], ["O", 0.8574, 0.0278, 0.6614], ["O", 0.675, 0.1789, 0.8039], ["O", 0.8933, 0.8549, 0.8258], ["O", 0.4928, 0.0455, 0.9652], ["O", 0.8202, 0.9793, 0.8606], ["P", 0.4082, 0.4306, 0.8136], ["P", 0.6048, 0.4118, 0.944], ["O", 0.2947, 0.3644, 0.7915], ["O", 0.1641, 0.6446, 0.9232], ["O", 0.7889, 0.6349, 0.6178], ["O", 0.9079, 0.7553, 0.6627], ["O", 0.5556, 0.5553, 0.7544], ["O", 0.307, 0.6762, 0.967], ["N", 0.1606, 0.82, 0.6186], ["P", 0.064, 0.5242, 0.8227], ["O", 0.2311, 0.9211, 0.6869], ["Mg", 0.2136, 0.8328, 0.7918], ["O", 0.0213, 0.9993, 0.9677], ["O", 0.8699, 0.4733, 0.8838], ["O", 0.7466, 0.4916, 0.7688], ["O", 0.2652, 0.0574, 0.7335], ["P", 0.7692, 0.6286, 0.6523], ["O", 0.3559, 0.5369, 0.6526], ["O", 0.2548, 0.2863, 0.7371], ["P", 0.529, 0.047, 0.8141], ["P", 0.1673, 0.6697, 0.9536], ["O", 0.091, 0.6676, 0.7635], ["N", 0.0192, 0.5243, 0.6171], ["O", 0.185, 0.3638, 0.6161], ["O", 0.8176, 0.1202, 0.9632], ["O", 0.856, 0.7337, 0.9647], ["Mg", 0.3241, 0.7933, 0.6856], ["O", 0.3216, 0.991, 0.9244], ["N", 0.5623, 0.9602, 0.837], ["O", 0.4351, 0.572, 0.8251], ["P", 0.4568, 0.2385, 0.8498], ["O", 0.4968, 0.7841, 0.6719], ["O", 0.3744, 0.1598, 0.6155], ["O", 0.5083, 0.0252, 0.6152], ["O", 0.7555, 0.3059, 0.7096], ["P", 0.1428, 0.5993, 0.7409], ["O", 0.7056, 0.8806, 0.6173], ["O", 0.9904, 0.3324, 0.899], ["Mg", 0.103, 0.2978, 0.7761], ["O", 0.2621, 0.7106, 0.7228], ["O", 0.6167, 0.3523, 0.8511], ["O", 0.0337, 0.8671, 0.9234], ["P", 0.3165, 0.3966, 0.6364], ["O", 0.3036, 0.6815, 0.6147], ["O", 0.5199, 0.4723, 0.9639], ["O", 0.1703, 0.6665, 0.6602], ["O", 0.1574, 0.3453, 0.9629], ["P", 0.9012, 0.8923, 0.8589], ["Mg", 0.2016, 0.0023, 0.8935], ["Mg", 0.7295, 0.5383, 0.8816], ["O", 0.0295, 0.5349, 0.9673], ["O", 0.6469, 0.8543, 0.9658], ["Mg", 0.7358, 0.3859, 0.8135], ["O", 0.4359, 0.2763, 0.7045], ["O", 0.9328, 0.5439, 0.8197], ["O", 0.5303, 0.1694, 0.6588], ["P", 0.8411, 0.0265, 0.6301], ["O", 0.5573, 0.4459, 0.8019], ["O", 0.2074, 0.672, 0.8184], ["P", 0.4985, 0.6427, 0.6733], ["O", 0.6994, 0.5288, 0.9245], ["O", 0.2754, 0.2698, 0.6545], ["O", 0.4514, 0.4469, 0.6154], ["O", 0.9996, 0.5016, 0.7222], ["O", 0.3144, 0.1327, 0.9674], ["O", 0.9611, 0.3363, 0.6785], ["P", 0.444, 0.5841, 0.888], ["Mg", 0.0031, 0.1593, 0.6899], ["O", 0.8394, 0.9246, 0.9318], ["P", 0.412, 0.1073, 0.9447], ["Mg", 0.3683, 0.5034, 0.7378], ["P", 0.3645, 0.2332, 0.7331], ["O", 0.5381, 0.5242, 0.8798], ["N", 0.8409, 0.1663, 0.6178], ["Mg", 0.6278, 0.9338, 0.8767], ["O", 0.4234, 0.9519, 0.7912], ["N", 0.5082, 0.2584, 0.9308], ["Mg", 0.8079, 0.1069, 0.8279], ["O", 0.0468, 0.3972, 0.8052], ["N", 0.461, 0.7287, 0.8788], ["P", 0.943, 0.8736, 0.9458], ["O", 0.8763, 0.8359, 0.7741], ["O", 0.3252, 0.4817, 0.9075], ["N", 0.629, 0.6299, 0.6612], ["O", 0.976, 0.0081, 0.6171], ["P", 0.7365, 0.9799, 0.9441], ["O", 0.1906, 0.4972, 0.7533], ["O", 0.8233, 0.7494, 0.874], ["P", 0.5839, 0.4415, 0.7669], ["P", 0.972, 0.9384, 0.797], ["P", 0.5128, 0.1628, 0.6278], ["Mg", 0.409, 0.7358, 0.8364], ["P", 0.9099, 0.339, 0.7094], ["O", 0.1211, 0.9517, 0.7969], ["P", 0.1488, 0.9552, 0.7101], ["O", 0.6479, 0.3019, 0.6145], ["O", 0.3692, 0.3142, 0.8382], ["O", 0.7602, 0.4817, 0.6605], ["P", 0.9342, 0.3827, 0.8745], ["O", 0.8384, 0.2599, 0.8544], ["O", 0.0368, 0.8248, 0.7256], ["Mg", 0.0986, 0.9046, 0.6534], ["O", 0.3789, 0.1578, 0.8757], ["O", 0.9509, 0.2407, 0.7256], ["N", 0.4814, 0.279, 0.7579], ["O", 0.1657, 0.804, 0.9675], ["Mg", 0.9107, 0.6932, 0.7554], ["O", 0.0584, 0.986, 0.8673], ["O", 0.0786, 0.4897, 0.8554], ["O", 0.6987, 0.3839, 0.9673], ["Mg", 0.6152, 0.3305, 0.6872], ["O", 0.66, 0.9949, 0.9196], ["O", 0.0873, 0.0362, 0.6937], ["P", 0.158, 0.6717, 0.6287]]}, "structure_after_r2scan": {"lattice_angstrom": [[9.228, 5.328, 0.0], [-9.228, 5.328, 0.0], [0.0, 0.0, 47.14]], "sites_fractional": [["Si", 0.0034, 0.5036, 0.5814], ["Si", 0.1644, 0.8313, 0.5823], ["Si", 0.9965, 0.0006, 0.5811], ["Si", 0.1662, 0.3382, 0.5812], ["Si", 0.3287, 0.6686, 0.5803], ["Si", 0.3381, 0.1634, 0.5806], ["Si", 0.4888, 0.4901, 0.5822], ["Si", 0.6733, 0.8409, 0.5829], ["Si", 0.5, 0.9996, 0.5789], ["Si", 0.6652, 0.3291, 0.5789], ["Si", 0.8261, 0.6589, 0.5839], ["Si", 0.8347, 0.168, 0.5814], ["C", 0.1655, 0.6686, 0.5662], ["C", 0.3311, 0.9969, 0.5671], ["C", 0.1696, 0.1681, 0.57], ["C", 0.3322, 0.5021, 0.5678], ["C", 0.5021, 0.833, 0.5691], ["C", 0.4997, 0.3326, 0.5673], ["C", 0.6608, 0.6641, 0.5711], ["C", 0.834, 0.0017, 0.5667], ["C", 0.6676, 0.1653, 0.5665], ["C", 0.8319, 0.4981, 0.5685], ["C", 0.995, 0.8309, 0.5699], ["C", 0.0, 0.3345, 0.5679], ["Si", 0.1662, 0.667, 0.5275], ["Si", 0.3323, 0.9989, 0.5276], ["Si", 0.1673, 0.1668, 0.5285], ["Si", 0.3332, 0.5006, 0.5279], ["Si", 0.5008, 0.8332, 0.5282], ["Si", 0.4999, 0.3333, 0.5276], ["Si", 0.6654, 0.6663, 0.5292], ["Si", 0.8332, 0.0001, 0.5277], ["Si", 0.6675, 0.1665, 0.5273], ["Si", 0.8334, 0.4999, 0.5282], ["Si", 0.9985, 0.8322, 0.5289], ["Si", 0.0001, 0.3336, 0.5281], ["C", 0.1667, 0.5, 0.5147], ["C", 0.3333, 0.8333, 0.5147], ["C", 0.1667, 1.0, 0.5147], ["C", 0.3333, 0.3333, 0.5147], ["C", 0.5, 0.6667, 0.5147], ["C", 0.5, 0.1667, 0.5147], ["C", 0.6667, 0.5, 0.5147], ["C", 0.8333, 0.8333, 0.5147], ["C", 0.6667, 1.0, 0.5147], ["C", 0.8333, 0.3333, 0.5147], ["C", 0.0, 0.6667, 0.5147], ["C", 0.0, 0.1667, 0.5147], ["Si", 0.1667, 0.5, 0.4745], ["Si", 0.3333, 0.8333, 0.4745], ["Si", 0.1667, 1.0, 0.4745], ["Si", 0.3333, 0.3333, 0.4745], ["Si", 0.5, 0.6667, 0.4745], ["Si", 0.5, 0.1667, 0.4745], ["Si", 0.6667, 0.5, 0.4745], ["Si", 0.8333, 0.8333, 0.4745], ["Si", 0.6667, 1.0, 0.4745], ["Si", 0.8333, 0.3333, 0.4745], ["Si", 0.0, 0.6667, 0.4745], ["Si", 0.0, 0.1667, 0.4745], ["C", 0.1667, 0.6667, 0.4611], ["C", 0.3333, 0.0, 0.4611], ["C", 0.1667, 0.1667, 0.4611], ["C", 0.3333, 0.5, 0.4611], ["C", 0.5, 0.8333, 0.4611], ["C", 0.5, 0.3333, 0.4611], ["C", 0.6667, 0.6667, 0.4611], ["C", 0.8333, 0.0, 0.4611], ["C", 0.6667, 0.1667, 0.4611], ["C", 0.8333, 0.5, 0.4611], ["C", 0.0, 0.8333, 0.4611], ["C", 0.0, 0.3333, 0.4611], ["Si", 0.1667, 0.6667, 0.4211], ["Si", 0.3333, 0.0, 0.4211], ["Si", 0.1667, 0.1667, 0.4211], ["Si", 0.3333, 0.5, 0.4211], ["Si", 0.5, 0.8333, 0.4211], ["Si", 0.5, 0.3333, 0.4211], ["Si", 0.6667, 0.6667, 0.4211], ["Si", 0.8333, 0.0, 0.4211], ["Si", 0.6667, 0.1667, 0.4211], ["Si", 0.8333, 0.5, 0.4211], ["Si", 0.0, 0.8333, 0.4211], ["Si", 0.0, 0.3333, 0.4211], ["C", 1.0, 0.5, 0.4079], ["C", 0.1667, 0.8333, 0.4079], ["C", 0.0, 0.0, 0.4079], ["C", 0.1667, 0.3333, 0.4079], ["C", 0.3333, 0.6667, 0.4079], ["C", 0.3333, 0.1667, 0.4079], ["C", 0.5, 0.5, 0.4079], ["C", 0.6667, 0.8333, 0.4079], ["C", 0.5, 1.0, 0.4079], ["C", 0.6667, 0.3333, 0.4079], ["C", 0.8333, 0.6667, 0.4079], ["C", 0.8333, 0.1667, 0.4079], ["Si", 1.0, 0.5, 0.3677], ["Si", 0.1667, 0.8333, 0.3677], ["Si", 0.0, 0.0, 0.3677], ["Si", 0.1667, 0.3333, 0.3677], ["Si", 0.3333, 0.6667, 0.3677], ["Si", 0.3333, 0.1667, 0.3677], ["Si", 0.5, 0.5, 0.3677], ["Si", 0.6667, 0.8333, 0.3677], ["Si", 0.5, 1.0, 0.3677], ["Si", 0.6667, 0.3333, 0.3677], ["Si", 0.8333, 0.6667, 0.3677], ["Si", 0.8333, 0.1667, 0.3677], ["C", 0.1667, 0.6667, 0.3543], ["C", 0.3333, 0.0, 0.3543], ["C", 0.1667, 0.1667, 0.3543], ["C", 0.3333, 0.5, 0.3543], ["C", 0.5, 0.8333, 0.3543], ["C", 0.5, 0.3333, 0.3543], ["C", 0.6667, 0.6667, 0.3543], ["C", 0.8333, 0.0, 0.3543], ["C", 0.6667, 0.1667, 0.3543], ["C", 0.8333, 0.5, 0.3543], ["C", 0.0, 0.8333, 0.3543], ["C", 0.0, 0.3333, 0.3543], ["H", 0.1667, 0.6667, 0.3316], ["H", 0.3333, 0.0, 0.3316], ["H", 0.1667, 0.1667, 0.3316], ["H", 0.3333, 0.5, 0.3316], ["H", 0.5, 0.8333, 0.3316], ["H", 0.5, 0.3333, 0.3316], ["H", 0.6667, 0.6667, 0.3316], ["H", 0.8333, 0.0, 0.3316], ["H", 0.6667, 0.1667, 0.3316], ["H", 0.8333, 0.5, 0.3316], ["H", 0.0, 0.8333, 0.3316], ["H", 0.0, 0.3333, 0.3316], ["Si", 0.0017, 0.5014, 0.0017], ["Si", 0.1671, 0.8276, 0.0024], ["Si", 0.0059, 0.0015, 0.0019], ["Si", 0.1653, 0.3346, 0.9967], ["Si", 0.3313, 0.6663, 0.0014], ["Si", 0.3289, 0.1611, 0.0013], ["Si", 0.5009, 0.4918, 0.9982], ["Si", 0.6613, 0.8338, 0.0006], ["Si", 0.4969, 0.0083, 0.9995], ["Si", 0.6722, 0.3402, 0.0009], ["Si", 0.8375, 0.6785, 0.9995], ["Si", 0.8313, 0.1585, 0.9983], ["C", 0.1669, 0.6637, 0.016], ["C", 0.3305, 0.9968, 0.0146], ["C", 0.1675, 0.1705, 0.0133], ["C", 0.3364, 0.4997, 0.0115], ["C", 0.4975, 0.8376, 0.0127], ["C", 0.4995, 0.3288, 0.0136], ["C", 0.6642, 0.666, 0.0117], ["C", 0.8336, 0.9966, 0.0132], ["C", 0.6701, 0.1689, 0.0121], ["C", 0.8374, 0.5086, 0.0132], ["C", 0.0036, 0.8347, 0.0144], ["C", 0.9956, 0.3294, 0.0118], ["Si", 0.1667, 0.6661, 0.0547], ["Si", 0.3329, 0.9991, 0.054], ["Si", 0.167, 0.168, 0.0533], ["Si", 0.334, 0.4994, 0.0525], ["Si", 0.4991, 0.8343, 0.0533], ["Si", 0.4995, 0.3324, 0.0534], ["Si", 0.6658, 0.6661, 0.0528], ["Si", 0.8334, 0.9997, 0.0534], ["Si", 0.6676, 0.1671, 0.0529], ["Si", 0.8344, 0.5023, 0.0534], ["Si", 0.0006, 0.8331, 0.054], ["Si", 0.9987, 0.3318, 0.0527], ["C", 0.1667, 0.5, 0.0666], ["C", 0.3333, 0.8333, 0.0666], ["C", 0.1667, 1.0, 0.0666], ["C", 0.3333, 0.3333, 0.0666], ["C", 0.5, 0.6667, 0.0666], ["C", 0.5, 0.1667, 0.0666], ["C", 0.6667, 0.5, 0.0666], ["C", 0.8333, 0.8333, 0.0666], ["C", 0.6667, 1.0, 0.0666], ["C", 0.8333, 0.3333, 0.0666], ["C", 0.0, 0.6667, 0.0666], ["C", 0.0, 0.1667, 0.0666], ["Si", 0.1667, 0.5, 0.1068], ["Si", 0.3333, 0.8333, 0.1068], ["Si", 0.1667, 1.0, 0.1068], ["Si", 0.3333, 0.3333, 0.1068], ["Si", 0.5, 0.6667, 0.1068], ["Si", 0.5, 0.1667, 0.1068], ["Si", 0.6667, 0.5, 0.1068], ["Si", 0.8333, 0.8333, 0.1068], ["Si", 0.6667, 1.0, 0.1068], ["Si", 0.8333, 0.3333, 0.1068], ["Si", 0.0, 0.6667, 0.1068], ["Si", 0.0, 0.1667, 0.1068], ["C", 0.1667, 0.6667, 0.1202], ["C", 0.3333, 0.0, 0.1202], ["C", 0.1667, 0.1667, 0.1202], ["C", 0.3333, 0.5, 0.1202], ["C", 0.5, 0.8333, 0.1202], ["C", 0.5, 0.3333, 0.1202], ["C", 0.6667, 0.6667, 0.1202], ["C", 0.8333, 0.0, 0.1202], ["C", 0.6667, 0.1667, 0.1202], ["C", 0.8333, 0.5, 0.1202], ["C", 0.0, 0.8333, 0.1202], ["C", 0.0, 0.3333, 0.1202], ["Si", 0.1667, 0.6667, 0.1602], ["Si", 0.3333, 0.0, 0.1602], ["Si", 0.1667, 0.1667, 0.1602], ["Si", 0.3333, 0.5, 0.1602], ["Si", 0.5, 0.8333, 0.1602], ["Si", 0.5, 0.3333, 0.1602], ["Si", 0.6667, 0.6667, 0.1602], ["Si", 0.8333, 0.0, 0.1602], ["Si", 0.6667, 0.1667, 0.1602], ["Si", 0.8333, 0.5, 0.1602], ["Si", 0.0, 0.8333, 0.1602], ["Si", 0.0, 0.3333, 0.1602], ["C", 1.0, 0.5, 0.1735], ["C", 0.1667, 0.8333, 0.1735], ["C", 0.0, 0.0, 0.1735], ["C", 0.1667, 0.3333, 0.1735], ["C", 0.3333, 0.6667, 0.1735], ["C", 0.3333, 0.1667, 0.1735], ["C", 0.5, 0.5, 0.1735], ["C", 0.6667, 0.8333, 0.1735], ["C", 0.5, 1.0, 0.1735], ["C", 0.6667, 0.3333, 0.1735], ["C", 0.8333, 0.6667, 0.1735], ["C", 0.8333, 0.1667, 0.1735], ["Si", 1.0, 0.5, 0.2136], ["Si", 0.1667, 0.8333, 0.2136], ["Si", 0.0, 0.0, 0.2136], ["Si", 0.1667, 0.3333, 0.2136], ["Si", 0.3333, 0.6667, 0.2136], ["Si", 0.3333, 0.1667, 0.2136], ["Si", 0.5, 0.5, 0.2136], ["Si", 0.6667, 0.8333, 0.2136], ["Si", 0.5, 1.0, 0.2136], ["Si", 0.6667, 0.3333, 0.2136], ["Si", 0.8333, 0.6667, 0.2136], ["Si", 0.8333, 0.1667, 0.2136], ["C", 0.1667, 0.6667, 0.227], ["C", 0.3333, 0.0, 0.227], ["C", 0.1667, 0.1667, 0.227], ["C", 0.3333, 0.5, 0.227], ["C", 0.5, 0.8333, 0.227], ["C", 0.5, 0.3333, 0.227], ["C", 0.6667, 0.6667, 0.227], ["C", 0.8333, 0.0, 0.227], ["C", 0.6667, 0.1667, 0.227], ["C", 0.8333, 0.5, 0.227], ["C", 0.0, 0.8333, 0.227], ["C", 0.0, 0.3333, 0.227], ["H", 0.1667, 0.6667, 0.2497], ["H", 0.3333, 0.0, 0.2497], ["H", 0.1667, 0.1667, 0.2497], ["H", 0.3333, 0.5, 0.2497], ["H", 0.5, 0.8333, 0.2497], ["H", 0.5, 0.3333, 0.2497], ["H", 0.6667, 0.6667, 0.2497], ["H", 0.8333, 0.0, 0.2497], ["H", 0.6667, 0.1667, 0.2497], ["H", 0.8333, 0.5, 0.2497], ["H", 0.0, 0.8333, 0.2497], ["H", 0.0, 0.3333, 0.2497], ["Mg", 0.149, 0.4104, 0.9259], ["Mg", 0.8873, 0.3639, 0.6443], ["O", 0.9639, 0.0496, 0.801], ["O", 0.4762, 0.5481, 0.702], ["O", 0.4284, 0.0813, 0.8263], ["O", 0.8738, 0.032, 0.6611], ["O", 0.6659, 0.1446, 0.8037], ["O", 0.8708, 0.8087, 0.8252], ["O", 0.4919, 0.0429, 0.9653], ["O", 0.8174, 0.9372, 0.8623], ["P", 0.3924, 0.3788, 0.8135], ["P", 0.5997, 0.4047, 0.944], ["O", 0.2813, 0.2997, 0.7914], ["O", 0.1627, 0.6392, 0.9228], ["O", 0.7971, 0.6242, 0.6175], ["O", 0.9158, 0.7353, 0.663], ["O", 0.5326, 0.5448, 0.7599], ["O", 0.3052, 0.672, 0.9668], ["N", 0.1677, 0.8162, 0.6181], ["P", 0.0473, 0.4802, 0.8271], ["O", 0.2544, 0.8926, 0.6941], ["Mg", 0.2041, 0.7904, 0.7946], ["O", 0.0195, 0.9938, 0.9672], ["O", 0.8391, 0.4132, 0.8889], ["O", 0.7429, 0.492, 0.7685], ["O", 0.2679, 0.0545, 0.7352], ["P", 0.7755, 0.6148, 0.6518], ["O", 0.3582, 0.5282, 0.6545], ["O", 0.267, 0.2859, 0.7298], ["P", 0.5243, 0.0077, 0.8138], ["P", 0.1651, 0.6642, 0.9533], ["O", 0.0913, 0.6377, 0.7633], ["N", 0.0239, 0.5219, 0.617], ["O", 0.1807, 0.3646, 0.616], ["O", 0.8134, 0.1146, 0.9628], ["O", 0.8509, 0.7285, 0.9648], ["Mg", 0.325, 0.7548, 0.6902], ["O", 0.3162, 0.9796, 0.9257], ["N", 0.5639, 0.9226, 0.836], ["O", 0.4078, 0.517, 0.8243], ["P", 0.4495, 0.194, 0.8499], ["O", 0.5031, 0.7656, 0.6759], ["O", 0.3722, 0.1539, 0.6156], ["O", 0.5068, 0.0195, 0.6139], ["O", 0.769, 0.2681, 0.7024], ["P", 0.1301, 0.5468, 0.7439], ["O", 0.709, 0.8819, 0.6174], ["O", 0.9842, 0.2974, 0.9036], ["Mg", 0.0897, 0.2577, 0.7827], ["O", 0.2633, 0.6349, 0.7249], ["O", 0.6084, 0.3098, 0.8507], ["O", 0.0272, 0.8558, 0.9233], ["P", 0.3058, 0.3893, 0.6372], ["O", 0.3076, 0.6741, 0.6147], ["O", 0.5158, 0.4662, 0.964], ["O", 0.1774, 0.6736, 0.6599], ["O", 0.1562, 0.3372, 0.9636], ["P", 0.8908, 0.8446, 0.8585], ["Mg", 0.1924, 0.9652, 0.8929], ["Mg", 0.7141, 0.4931, 0.8816], ["O", 0.0279, 0.5291, 0.967], ["O", 0.645, 0.849, 0.9657], ["Mg", 0.717, 0.3524, 0.8116], ["O", 0.4331, 0.2392, 0.6996], ["O", 0.9163, 0.4969, 0.821], ["O", 0.529, 0.1542, 0.6578], ["P", 0.848, 0.0273, 0.6301], ["O", 0.5456, 0.4037, 0.8017], ["O", 0.1913, 0.6262, 0.8218], ["P", 0.5123, 0.6286, 0.6745], ["O", 0.6929, 0.5221, 0.9244], ["O", 0.2468, 0.2578, 0.6551], ["O", 0.4379, 0.4303, 0.6158], ["O", 0.9909, 0.4592, 0.7245], ["O", 0.3122, 0.1293, 0.9673], ["O", 0.0009, 0.3512, 0.6758], ["P", 0.4442, 0.5537, 0.889], ["Mg", 0.0627, 0.1614, 0.685], ["O", 0.8366, 0.9187, 0.9316], ["P", 0.408, 0.1013, 0.9447], ["Mg", 0.361, 0.4982, 0.7363], ["P", 0.3718, 0.2277, 0.7288], ["O", 0.5212, 0.4785, 0.8788], ["N", 0.8422, 0.1649, 0.6177], ["Mg", 0.6274, 0.9074, 0.8764], ["O", 0.4149, 0.9092, 0.7916], ["N", 0.5037, 0.2515, 0.9304], ["Mg", 0.8071, 0.0719, 0.8294], ["O", 0.0328, 0.3472, 0.8121], ["N", 0.4657, 0.6981, 0.8785], ["P", 0.9389, 0.8671, 0.9456], ["O", 0.8634, 0.814, 0.7731], ["O", 0.3343, 0.4658, 0.9113], ["N", 0.6377, 0.6275, 0.6574], ["O", 0.9781, 0.0103, 0.6158], ["P", 0.733, 0.9738, 0.9438], ["O", 0.1652, 0.4426, 0.7592], ["O", 0.8141, 0.7007, 0.8731], ["P", 0.5793, 0.4364, 0.7665], ["P", 0.9569, 0.8997, 0.7976], ["P", 0.511, 0.1553, 0.6272], ["Mg", 0.4098, 0.6964, 0.8359], ["P", 0.9261, 0.3109, 0.705], ["O", 0.1002, 0.8999, 0.7974], ["P", 0.1649, 0.9386, 0.7128], ["O", 0.6437, 0.2955, 0.6139], ["O", 0.3604, 0.2678, 0.8387], ["O", 0.759, 0.4649, 0.66], ["P", 0.9146, 0.334, 0.8792], ["O", 0.8257, 0.2044, 0.8602], ["O", 0.0468, 0.8134, 0.7283], ["Mg", 0.1186, 0.8633, 0.6593], ["O", 0.3739, 0.1145, 0.8761], ["O", 0.9665, 0.2078, 0.7186], ["N", 0.4969, 0.2839, 0.7519], ["O", 0.1613, 0.7974, 0.9673], ["Mg", 0.9161, 0.6797, 0.7564], ["O", 0.0516, 0.9323, 0.8648], ["O", 0.0542, 0.452, 0.8602], ["O", 0.6946, 0.3784, 0.9672], ["Mg", 0.6238, 0.3055, 0.6872], ["O", 0.6538, 0.9835, 0.9193], ["O", 0.1093, 0.0056, 0.6907], ["P", 0.1642, 0.6684, 0.6281]]}, "definitions": "The barrier for holes is the channel's valence edge less the insulator's, and that for electrons is the insulator's conduction edge less the channel's. By our own rule, the glass's valence edge passes over one filled level for every 20 anions, which in oxides usually puts it 0.2 to 0.7 eV under the highest, and with nitrogen can put it further. Its conduction edge passes over up to as many empty levels that are spread over fewer than ten atoms.", "run_times": ["r²SCAN and HSE06 on the channel's crystal (8 atoms): 8 s on 16 vCPUs (Intel Xeon).", "melt, quench and vibrations of the glass with PET-MAD, 6 runs (118 atoms): 2,331 to 2,691 s each on 4 vCPUs (AMD EPYC).", "r²SCAN relaxation of the glass in the DFT code, 5 runs (118 atoms): 237 to 1,331 s each on 16 vCPUs (Intel Xeon).", "levels of the glass in the DFT code, once with HSE06 and twice with dielectric-dependent PBE0, 5 runs (118 atoms): 442 to 679 s each on 16 vCPUs (Intel Xeon).", "r²SCAN relaxation of the glass in the DFT code, with no result: 1,671 s on 16 vCPUs (Intel Xeon).", "melt and quench of the insulator on the channel with PET-MAD, 10 runs (292 atoms): 684 to 2,014 s each on 16 vCPUs (AMD EPYC, Intel Xeon).", "r²SCAN relaxation of the stack in the DFT code, 10 runs (388 atoms): 291 to 726 s each on 16 vCPUs (AMD EPYC, Intel Xeon)."]}